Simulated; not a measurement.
{"formula": "Rb2Si4O9", "space_group": "P6_3/m", "property": "orbital make-up of the electronic states", "method": {"name": "r²SCAN, with Löwdin's projections of the states", "program": "our DFT code", "known_error": "In our tests on 61 crystals, our DFT code and VASP agreed within 0.05 eV on a centre and 1 point on a share nine times in ten, but another choice of orbitals often changes a share by 10 to 60% of itself, and typically moves a centre by 0.1 eV, or by 0.3 for an early metal's d and 0.7 for a metal's p."}, "notes": ["Our DFT code projects the states on free atoms' orbitals, made orthogonal by Löwdin's method, and our own script averages over energy, so counts and shares are approximate.", "A shell's centre is the mean energy of the middle 80% of its filled states, over all its element's atoms, and its marks are the means around their 10% and 90% points. Its count includes its share of the bonds, so a formally empty shell has one too.", "What a shell has below the lowest energy that is counted, as in the 2s bands of N, O and F, is left out, so its count can be short.", "Energies are from the valence-band top, and states are counted down to −12 eV, or −17 for Rb 4p. A shell may have gaps between its marks, so its centre is a mean and needn't be a level. Weight in a distant band can pull a mark far out, and the centre too.", "The shares of the highest filled and the lowest empty state are means over any states that are degenerate with them. Those within 0.3 eV can differ, since a flatter band nearby can outweigh that state.", "These states are calculated without spin–orbit coupling, which would split Rb 4p.", "The remaining notes are on the crystal's structure and ground state.", "The gap in r²SCAN is typically 20 to 30% too narrow, by our tests."], "caution": "Some of these results are doubtful; see the notes after them.", "structure": {"cell": {"a": 6.741, "c": 9.555}, "sites": [["Rb", "4f", "1/3", "2/3", 0.0591], ["Si", "2b", 0, 0, 0], ["Si", "6h", 0.3671, 0.1406, 0.25], ["O", "6h", 0.5009, 0.4232, 0.25], ["O", "12i", 0.0376, 0.8038, 0.6065]], "relaxed_in": "r²SCAN", "starting_structure": "a calculated one from the Materials Cloud three-dimensional crystals database, as copied in the data set Massive Atomic Diversity"}, "values": {"filled_shells": {"Rb 4p": {"electrons_per_atom": 6.0, "centre_eV": -8.91, "lower_mark_eV": -9.3, "upper_mark_eV": -8.4}, "Si 3p": {"electrons_per_atom": 0.9, "centre_eV": -5.21, "lower_mark_eV": -7.9, "upper_mark_eV": -2.1}, "O 2p": {"electrons_per_atom": 5.2, "centre_eV": -3.06, "lower_mark_eV": -7.0, "upper_mark_eV": -0.7}}, "shares_within_0.3_eV_of_the_valence_band_top_percent": {"O 2p": 98, "the rest": 2}, "shares_within_0.3_eV_of_the_conduction_band_bottom_percent": {"O 2p": 3, "Si 3p": 1, "the rest": 96}, "shares_of_the_highest_filled_state_percent": {"O 2p": 99, "the rest": 1}, "shares_of_the_lowest_empty_state_percent": {"O 2p": 1, "the rest": 99}}, "ground_state": {"method": "r²SCAN", "program": "our DFT code", "energy_above_hull_meV_per_atom": 6, "magnetic_order": "none"}, "notes_on_the_results": {"notes": ["The highest energy at which Rb 4p holds most of the states is −8.58 eV, with no empty range between that and the next filled states.", "The rest of the states lies in shells that aren't named, such as most elements' outer s, or in no orbital, as between the atoms. At the conduction-band bottom it is so large that the named shells are a poor description. Most metals' empty p shells aren't projected on, so their neighbours' counts and shares take in part of that weight.", "The remaining notes are on the crystal's structure and ground state.", "The crystal lies 6 meV per atom above another structure of this formula, one built by analogy with a form of K₂Si₄O₉, in space group P-1."]}, "run_times": {"this_property": ["Our DFT code, r²SCAN single point with density of states (30 atoms, 75 k-points, 600-point k-mesh for the density of states): 27 s on 16 vCPUs (AMD EPYC)."]}}